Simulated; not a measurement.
{"what": "Decomposition of AlH2Br in the gas", "formula": "AlH2Br", "about": "The first step by which one uncharged molecule falls into two, in the gas, which competes with atomic layer deposition. Routes of several steps, chains of radicals, reactions between molecules and those on surfaces weren't searched, and any of them can be far faster. The molecule is a precursor, a co-reactant or a possible by-product of a cycle that deposits a conductor, and may never have been made. Formulas show which atoms are joined, and no multiple bonds.", "method": {"program": "The DFT code, in Gaussian basis sets, with all electrons and scalar relativity (X2C), but for the values that are marked as in plane waves.", "search": "The learned potential OrbMol-v2 searched each species' shapes, conformers and spins. It also ranked the breaking of every bond outside a ring, and the usual eliminations, in which an atom or group moves through a ring of up to six to another that then leaves. It sought the saddles of up to six with low products. DFT followed the loss of each ligand from a metal, and what the potential found likeliest of the rest. Retro-ene steps, those that break two bonds of a ring, and most within one alkyl group weren't searched.", "structures": "The lowest few forms of each low spin, and the saddles, were relaxed in PBE0-D3(BJ), which also gave the harmonic vibrations. That used x2c-TZVPPall on C and H, and the energies' basis on other atoms.", "energies": "Single points on those structures, each with a search for lower electronic states, in x2c-TZVPPall (quadruple zeta from K on) with added diffuse functions, and with no counterpoise correction. Open shells are unrestricted, and so is a singlet where that lowers it. Each species has the spin that is lowest in ωB97M-V, which is the main method, and a saddle has the molecule's. ωB97M(2) is a double hybrid, which can fail badly for a partly filled d shell.", "CCSD(T)": "On restricted Hartree–Fock orbitals, in x2c-TZVPPall, plus MP2's change on going to x2c-QZVPPall with added diffuse functions. Hf to Hg instead have cc-pwCVTZ-PP and cc-pwCVQZ-PP, with core potentials. The valence is correlated, with any shells just under it. It isn't extrapolated to a complete basis.", "plane_waves": "Four functionals that are used on metals' surfaces are shown for comparison, and enter no rate. They are PAW single points on the same structures and spins, with 10 Å or more between periodic images, and cutoffs centred on 510 or 570 eV. RPBE has no dispersion, and optB88-vdW is close kin to rev-vdW-DF2, so their agreement shows little.", "thermal_terms": "An ideal gas of rigid rotors with unscaled harmonic vibrations, in one conformer. The entropy of modes under about 100 cm⁻¹ is damped by Grimme's formula. All the methods share these terms, and the spin–orbit shift.", "charges_and_bond_orders": "Intrinsic charges come from the DFT code's own form of intrinsic atomic orbitals, and bond orders are Wiberg–Mayer indices in similar orbitals.", "rates": "A channel with a saddle has transition-state theory's rate, with no tunnelling. One without is a rough ceiling, as no path was calculated: the equilibrium constant, times the rate at which its products would rejoin at every collision of hard spheres 5 Å across. That ceiling and kT/h cap every channel. A barrier to rejoining, a change of spin or the need to line up can make the real rate lower by powers of ten. Each is then slowed to 100 Pa of N2 by Lindemann and Hinshelwood's formula, with strong collisions and harmonic states. They're forward rates alone, and an error of 10 kJ/mol changes one 8-fold at 300 °C. The shared entropies' error can be tenfold too, and isn't in the spread."}, "check_against_measurements": "A check on 9 measured activation energies (of β-hydride elimination from alkyls of B, Al and Ga, and of the decay of SiH4, Si2H6 and GeH4) missed its marks, as only 5 gave a saddle in PBE0. With ωB97M-V added for such saddles, 9 of the same cases give one, and ωB97M-V is off by a mean of 10 kJ/mol (6.3%), and most on Si2H6, whose saddle lies under its products. Its changes between like molecules are 83% off, and too few are clear for a verdict. On 36 measured main-group bond enthalpies (nearly all to H, halogens or alkyls, and none of them to Ga or In), ωB97M-V is off by a mean of 10 kJ/mol (3.1%), and passes the marks that were set beforehand. Against 5 measured rates of silanes' and aluminium alkyls' eliminations at high pressure, the rates were off by a mean factor of 18.1 in ωB97M-V, 19.8 in PBE0-D3(BJ) and 86.0 in r²SCAN-D4. As free-energy barriers, in ωB97M-V, 8 differences between them of over 0.2 eV (0.68 on average) were 29% off, and 100% had the right sign. So ωB97M-V missed our pass mark (tenfold, with differences under 50% off and 85% right in sign). No transition metal's rate was checked, nor the slowing at low pressure.", "searched": {"starts_of_the_molecule": 20, "channels_ranked_by_the_learned_potential": 4, "saddles_sought": 2, "saddles_that_it_found": 2}, "doubts": ["Some of these results are doubtful; see the notes after them."], "channels": [{"reaction": "AlH2Br → AlH + HBr", "how": "H and Br join and leave the same Al", "products_less_the_molecule": {"enthalpy_at_298_K_kJ_per_mol": {"ωB97M-V": 269.1, "PBE0-D3(BJ)": 278.0, "r²SCAN-D4": 296.2, "ωB97M(2)": 272.9, "CCSD(T)": 270.7}, "agreement": "They agree on its sign, and span 27 kJ/mol, or 10% of ωB97M-V's.", "the_same_in_plane_waves": {"rev-vdW-DF2": 261.6, "r²SCAN+rVV10": 297.4, "optB88-vdW": 265.9, "RPBE": 253.6}, "PBE0-D3(BJ)_entropy_at_298_K_and_1_bar_J_per_mol_K": 121}, "saddle": {"notes": "It's the lowest of 16 tries with the learned potential, refined in PBE0-D3(BJ). It was followed downhill to both sides in PBE0-D3(BJ).", "over_the_molecule": {"enthalpy_at_298_K_kJ_per_mol": {"ωB97M-V": 282.6, "PBE0-D3(BJ)": 261.9, "r²SCAN-D4": 263.6, "ωB97M(2)": 289.1, "CCSD(T)": 281.7}, "agreement": "They agree on its sign, and span 27 kJ/mol, or 10% of ωB97M-V's.", "the_same_in_plane_waves": {"rev-vdW-DF2": 234.9, "r²SCAN+rVV10": 263.5, "optB88-vdW": 240.2, "RPBE": 235.2}, "PBE0-D3(BJ)_entropy_at_298_K_and_1_bar_J_per_mol_K": 11}, "in_PBE0-D3(BJ)": {"imaginary_wavenumber_cm⁻¹": 463, "breaking": [{"bond": "Al–H", "length_Å": 1.765, "PBE0_order": 0.55}, {"bond": "Al–Br", "length_Å": 2.819, "PBE0_order": 0.67}], "forming": [{"bond": "Br–H", "length_Å": 1.681, "PBE0_order": 0.43}], "atoms_Å": "Al 0.000 0.000 0.000; Br 0.445 2.022 1.914; H 1.144 0.700 1.147; H -1.505 0.420 -0.386"}}, "forward_rate_at_300_°C": {"log10_per_s_in_100_Pa_of_N2": {"ωB97M-V": -14.2, "PBE0-D3(BJ)": -13.4, "r²SCAN-D4": -15.0, "ωB97M(2)": -14.8, "CCSD(T)": -14.2}, "in_ωB97M-V": {"at_high_pressure": {"log10_per_s": -12.1, "Arrhenius_energy_kJ_per_mol": 287, "log10_of_the_prefactor_per_s": 14.0}, "log10_of_the_share_of_10_Pa_of_this_reactant_that_this_step_alone_would_split_at_equilibrium": -7.1}}}, {"reaction": "AlH2Br → AlBr + H2", "how": "H and H join and leave the same Al", "products_less_the_molecule": {"enthalpy_at_298_K_kJ_per_mol": {"ωB97M-V": 59.3, "PBE0-D3(BJ)": 69.3, "r²SCAN-D4": 79.3, "ωB97M(2)": 62.0, "CCSD(T)": 65.4}, "agreement": "They agree on its sign, and span 20 kJ/mol, or 34% of ωB97M-V's.", "the_same_in_plane_waves": {"rev-vdW-DF2": 51.0, "r²SCAN+rVV10": 79.3, "optB88-vdW": 52.8, "RPBE": 48.2}, "PBE0-D3(BJ)_entropy_at_298_K_and_1_bar_J_per_mol_K": 105}, "saddle": {"notes": "It's the lowest of 16 tries with the learned potential, refined in PBE0-D3(BJ). It was followed downhill to both sides in PBE0-D3(BJ).", "over_the_molecule": {"enthalpy_at_298_K_kJ_per_mol": {"ωB97M-V": 316.0, "PBE0-D3(BJ)": 294.3, "r²SCAN-D4": 289.4, "ωB97M(2)": 326.7, "CCSD(T)": 307.1}, "agreement": "They agree on its sign, and span 37 kJ/mol, or 12% of ωB97M-V's.", "the_same_in_plane_waves": {"rev-vdW-DF2": 275.4, "r²SCAN+rVV10": 288.7, "optB88-vdW": 281.1, "RPBE": 274.7}, "PBE0-D3(BJ)_entropy_at_298_K_and_1_bar_J_per_mol_K": 11}, "in_PBE0-D3(BJ)": {"imaginary_wavenumber_cm⁻¹": 1311, "breaking": [{"bond": "Al–H", "length_Å": 1.826, "PBE0_order": 0.69}, {"bond": "Al–H", "length_Å": 1.586, "PBE0_order": 0.76}], "forming": [{"bond": "H–H", "length_Å": 1.408, "PBE0_order": 0.18}], "atoms_Å": "Al 0.000 0.000 0.000; Br -0.283 1.904 1.170; H -0.544 -1.142 1.316; H -0.094 -1.582 0.057"}}, "forward_rate_at_300_°C": {"log10_per_s_in_100_Pa_of_N2": {"ωB97M-V": -17.0, "PBE0-D3(BJ)": -15.2, "r²SCAN-D4": -14.8, "ωB97M(2)": -18.0, "CCSD(T)": -16.3}, "in_ωB97M-V": {"at_high_pressure": {"log10_per_s": -15.2, "Arrhenius_energy_kJ_per_mol": 321, "log10_of_the_prefactor_per_s": 14.1}, "log10_of_the_share_of_10_Pa_of_this_reactant_that_this_step_alone_would_split_at_equilibrium": 0.0}}}, {"reaction": "AlH2Br → AlHBr + H", "how": "a ligand leaves the metal", "products_less_the_molecule": {"enthalpy_at_298_K_kJ_per_mol": {"ωB97M-V": 353.1, "PBE0-D3(BJ)": 327.4, "r²SCAN-D4": 330.8, "ωB97M(2)": 350.1, "CCSD(T)": 350.3}, "agreement": "They agree on its sign, and span 26 kJ/mol, or 7% of ωB97M-V's.", "the_same_in_plane_waves": {"rev-vdW-DF2": 336.5, "r²SCAN+rVV10": 330.2, "optB88-vdW": 337.1, "RPBE": 316.7}, "PBE0-D3(BJ)_entropy_at_298_K_and_1_bar_J_per_mol_K": 120}, "ceiling_on_the_forward_rate_at_300_°C": {"log10_per_s_in_100_Pa_of_N2": {"ωB97M-V": -19.8, "PBE0-D3(BJ)": -17.6, "r²SCAN-D4": -17.9, "ωB97M(2)": -19.5, "CCSD(T)": -19.6}, "in_ωB97M-V": {"at_high_pressure": {"log10_per_s": -15.3, "Arrhenius_energy_kJ_per_mol": 353, "log10_of_the_prefactor_per_s": 16.9}, "log10_of_the_share_of_10_Pa_of_this_reactant_that_this_step_alone_would_split_at_equilibrium": -10.9}}}, {"reaction": "AlH2Br → AlH2 + Br", "how": "a ligand leaves the metal", "products_less_the_molecule": {"enthalpy_at_298_K_kJ_per_mol": {"ωB97M-V": 431.9, "PBE0-D3(BJ)": 422.2, "r²SCAN-D4": 426.7, "ωB97M(2)": 435.2, "CCSD(T)": 432.3}, "agreement": "They agree on its sign, and span 13 kJ/mol, or 3% of ωB97M-V's.", "the_same_in_plane_waves": {"rev-vdW-DF2": 416.8, "r²SCAN+rVV10": 427.6, "optB88-vdW": 415.1, "RPBE": 397.0}, "spin–orbit_shift_within_those_kJ_per_mol (only degenerate radicals' and atoms' first-order lowering)": -15.4, "PBE0-D3(BJ)_entropy_at_298_K_and_1_bar_J_per_mol_K": 124}, "ceiling_on_the_forward_rate_at_300_°C": {"log10_per_s_in_100_Pa_of_N2": {"ωB97M-V": -26.7, "PBE0-D3(BJ)": -25.8, "r²SCAN-D4": -26.2, "ωB97M(2)": -27.0, "CCSD(T)": -26.7}, "in_ωB97M-V": {"at_high_pressure": {"log10_per_s": -23.0, "Arrhenius_energy_kJ_per_mol": 430, "log10_of_the_prefactor_per_s": 16.2}, "log10_of_the_share_of_10_Pa_of_this_reactant_that_this_step_alone_would_split_at_equilibrium": -14.4}}}], "these_channels_together": {"conditions": "10 Pa of the vapour in 100 Pa of N2. In ωB97M-V at 300 °C the fastest is AlH2Br → AlH + HBr, which has the rate of its saddle. It's for single molecules, with no oligomer counted.", "fastest_of_them_at_300_°C": {"ωB97M-V": "AlH2Br → AlH + HBr", "PBE0-D3(BJ)": "AlH2Br → AlH + HBr", "r²SCAN-D4": "AlH2Br → AlBr + H2", "ωB97M(2)": "AlH2Br → AlH + HBr", "CCSD(T)": "AlH2Br → AlH + HBr"}, "log10_of_the_forward_rate_per_s": {"100 °C": {"ωB97M-V": -27.8, "PBE0-D3(BJ)": -26.6, "r²SCAN-D4": -28.5, "ωB97M(2)": -28.7, "CCSD(T)": -27.7}, "200 °C": {"ωB97M-V": -19.6, "PBE0-D3(BJ)": -18.6, "r²SCAN-D4": -20.0, "ωB97M(2)": -20.3, "CCSD(T)": -19.5}, "300 °C": {"ωB97M-V": -14.2, "PBE0-D3(BJ)": -13.4, "r²SCAN-D4": -14.6, "ωB97M(2)": -14.8, "CCSD(T)": -14.2}, "400 °C": {"ωB97M-V": -10.5, "PBE0-D3(BJ)": -9.8, "r²SCAN-D4": -10.8, "ωB97M(2)": -11.0, "CCSD(T)": -10.4}}, "spread_across_methods_in_powers_of_ten": {"100 °C": 2.1, "200 °C": 1.7, "300 °C": 1.4, "400 °C": 1.2}, "°C_at_which_the_forward_rate_reaches_0.01_per_s": {"ωB97M-V": "over 800", "PBE0-D3(BJ)": "over 800", "r²SCAN-D4": "over 800", "ωB97M(2)": "over 800", "CCSD(T)": "over 800"}, "°C_at_which_AlH2Br → AlH + HBr_alone_would_split_1%_of_10_Pa_of_its_reactant_at_equilibrium": {"ωB97M-V": 710, "PBE0-D3(BJ)": 740, "r²SCAN-D4": "over 800", "ωB97M(2)": 720, "CCSD(T)": 715}}, "species": [{"species": "AlH2Br", "spin_in_ωB97M-V": "singlet", "in_PBE0-D3(BJ)": {"ligands": [{"ligand": "Br", "count": 1, "distances_Å": {"Al–Br": [2.252]}, "summed_bond_order": 1.05, "intrinsic_charge_e": -0.31}, {"ligand": "H", "count": 2, "distances_Å": {"Al–H": [1.574]}, "summed_bond_order": 0.9, "intrinsic_charge_e": -0.23}], "centre's_charge_e": {"intrinsic": 0.77, "Bader": 2.24}, "dipole_moment_D": 1.18, "highest_filled_level_eV": -8.26, "orbital_gap_eV": 6.51, "zero_point_energy_kJ_per_mol": 36.9, "entropy_at_298_K_J_per_mol_K": 265, "atoms_Å": "Al 0.000 0.000 0.000; Br -0.169 1.791 1.355; H 1.377 -0.762 -0.032; H -1.268 -0.396 -0.845"}}, {"species": "AlHBr", "spin_in_ωB97M-V": "doublet", "in_PBE0-D3(BJ)": {"ligands": [{"ligand": "Br", "count": 1, "distances_Å": {"Al–Br": [2.27]}, "summed_bond_order": 1.1, "intrinsic_charge_e": -0.31}, {"ligand": "H", "count": 1, "distances_Å": {"Al–H": [1.602]}, "summed_bond_order": 0.91, "intrinsic_charge_e": -0.21}], "centre's_charge_e": {"intrinsic": 0.51, "Bader": 1.48}, "atoms_Å": "Al 0.000 0.000 0.000; Br 1.221 1.886 0.324; H -1.114 0.080 -1.149"}}, {"species": "H", "spin_in_ωB97M-V": "doublet"}, {"species": "AlH2", "spin_in_ωB97M-V": "doublet", "in_PBE0-D3(BJ)": {"ligands": [{"ligand": "H", "count": 2, "distances_Å": {"Al–H": [1.601]}, "summed_bond_order": 0.94, "intrinsic_charge_e": -0.22}], "centre's_charge_e": {"intrinsic": 0.43, "Bader": 1.45}, "atoms_Å": "Al 0.000 0.000 0.000; H 0.896 1.289 0.314; H -1.083 0.102 -1.176"}}, {"species": "Br", "spin_in_ωB97M-V": "doublet"}, {"species": "AlH", "spin_in_ωB97M-V": "singlet", "in_PBE0-D3(BJ)": {"ligands": [{"ligand": "H", "count": 1, "distances_Å": {"Al–H": [1.665]}, "summed_bond_order": 0.94, "intrinsic_charge_e": -0.26}], "centre's_charge_e": {"intrinsic": 0.26, "Bader": 0.78}, "atoms_Å": "Al 0.000 0.000 0.000; H 0.126 -0.850 1.426"}}, {"species": "HBr", "spin_in_ωB97M-V": "singlet", "in_PBE0-D3(BJ)": {"bond_lengths_Å": {"Br–H": [1.42]}, "atoms_Å": "Br 0.000 0.000 0.000; H 1.057 0.935 -0.142"}}, {"species": "AlBr", "spin_in_ωB97M-V": "singlet", "in_PBE0-D3(BJ)": {"ligands": [{"ligand": "Br", "count": 1, "distances_Å": {"Al–Br": [2.313]}, "summed_bond_order": 1.13, "intrinsic_charge_e": -0.33}], "centre's_charge_e": {"intrinsic": 0.33, "Bader": 0.83}, "atoms_Å": "Al 0.000 0.000 0.000; Br -0.302 1.494 1.739"}}, {"species": "H2", "spin_in_ωB97M-V": "singlet", "in_PBE0-D3(BJ)": {"bond_lengths_Å": {"H–H": [0.74]}, "atoms_Å": "H 0.000 0.000 0.000; H -0.017 0.678 -0.309"}}], "relaxed_again_in_plane_waves": {"method": "From the same search, relaxed in rev-vdW-DF2 with the spin held, and with vibrations by finite differences. Its entropy is harmonic, at 1 bar, with softer modes raised to 50 cm⁻¹.", "species": [{"species": "AlH2Br", "in_rev-vdW-DF2": {"spin": "singlet", "entropy_at_298_K_J_per_mol_K": 266, "wavenumbers_cm⁻¹_(imaginary_as_negative)": "397 476 565 753 1906 1928"}}]}, "notes_on_the_results": {"doubts": ["The DFT code warned of the saddle of AlH2Br → AlBr + H2 in ωB97M-V (changed spin), so that method's value is less sure.", "The DFT code warned of the saddle of AlH2Br → AlBr + H2 in ωB97M(2) (changed spin), so that method's value is less sure.", "The DFT code warned of the saddle of AlH2Br → AlBr + H2 in r²SCAN-D4 (changed spin), so that method's value is less sure."]}, "run_times": ["search over shapes, conformers and spins, with the learned potential OrbMol-v2, 7 runs (2 to 4 atoms): 10 to 14 s each on 4 vCPUs (AMD EPYC, Intel Xeon).", "rev-vdW-DF2 relaxations and vibrations in plane waves, in the DFT code (4 atoms): 409 s on 8 vCPUs (AMD EPYC).", "single points in four functionals in plane waves, in the DFT code, 12 runs (1 to 4 atoms): 44 to 279 s each on 8 vCPUs (AMD EPYC).", "PBE0-D3(BJ) relaxations and vibrations, in the DFT code, 9 runs (1 to 4 atoms): 3 to 123 s each on 4 vCPUs (AMD EPYC).", "single points in four functionals, with PBE0's charges and bond orders, in the DFT code, 11 runs (1 to 4 atoms): 4 to 61 s each on 4 vCPUs (AMD EPYC).", "survey of the ways to fall apart, with the learned potential OrbMol-v2 (4 atoms): 22 s on 4 vCPUs (Intel Xeon).", "CCSD(T) in a triple-zeta basis, and MP2 in a quadruple-zeta one, in the DFT code, 11 runs (1 to 4 atoms): 2 to 16 s each on 4 vCPUs (AMD EPYC).", "search for a saddle point, with the learned potential OrbMol-v2, 2 runs (4 atoms): 38 to 80 s each on 4 vCPUs (AMD EPYC).", "PBE0-D3(BJ) saddle search and vibrations, in the DFT code, 2 runs (4 atoms): 191 to 227 s each on 4 vCPUs (AMD EPYC)."]}